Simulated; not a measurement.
{"formula": "BiCdO2Cl", "space_group": "P2_1/m", "property": "relaxed structure and ground state", "method": {"name": "r²SCAN", "program": "ABINIT 10.8.3", "in_general": "The crystal is relaxed with density functional theory in ABINIT, a plane-wave PAW code, using r²SCAN, a meta-GGA functional, with spin. DFT starts from a learned potential's guess (PET-MAD or PET-OMat) where that lies near the starting structure, and from the starting structure too where the guess goes far. A few collinear magnetic orders are tried wherever a moment survives, and the relaxation keeps the starting symmetry unless such an order lowers it. All this is at 0 K, for perfectly ordered crystals, without zero-point energy, spin–orbit coupling, a Hubbard U or long-range dispersion forces. ABINIT's PAW files are the JTH set, which was made with PBE.", "caveats": ["Spin–orbit coupling, which is left out, may narrow this gap. In our tests on 266 insulators with bismuth, pooled over methods from PBE and r²SCAN to hybrids and G₀W₀, it took 0.45 eV off the gap in the median, and up to 1.7.", "With this program's PAW files, the formation energies of some oxides, nitrides and fluorides lay 0.04 to 0.07 eV per atom from another program's in tests."]}, "structure": {"cell": {"a": 6.119, "b": 4.158, "c": 7.608, "beta": 100.8}, "sites": [["Bi", "2e", 0.1893, 0.25, 0.4033], ["Cd", "2e", 0.1593, 0.25, 0.9057], ["O", "2e", 0.9572, 0.25, 0.5931], ["O", "2e", 0.9885, 0.25, 0.1462], ["Cl", "2e", 0.5393, 0.25, 0.8149]], "relaxed_in": "r²SCAN", "starting_structure": "a measured one from the Crystallography Open Database", "before_relaxation": {"space_group": "P2_1/m", "cell": {"a": 6.059, "b": 4.14, "c": 7.588, "beta": 101.53}, "sites": [["Bi", "2e", 0.1899, 0.25, 0.4046], ["Cd", "2e", 0.1637, 0.25, 0.9092], ["O", "2e", 0.945, 0.25, 0.6], ["O", "2e", 0.987, 0.25, 0.136], ["Cl", "2e", 0.536, 0.25, 0.8182]]}}, "values": {"volume_Å3_per_atom": 19.02, "density_g_per_cm3": 6.79, "formation_energy_eV_per_atom": -1.375, "band_gap_eV": 3.44, "least_direct_gap_eV": 3.56, "magnetic_order": "none"}, "measured": ["Measured at 293 K: a = 6.059 Å, b = 4.140 Å, c = 7.588 Å and β = 101.53° (Kirik et al., Acta Crystallographica C, 2001; COD 2012362). The relaxed volume is 1.9% larger. In the measured cell, the relaxed fractional coordinates put every atom within 0.10 Å of its measured place."], "notes_on_the_results": {"notes": ["Relaxed BiCdO₂Cl: space group P2_1/m, 10 atoms in the primitive cell, 19.02 Å³ per atom, 6.79 g/cm³", "Neighbours: Bi has 4 O (1 at 2.11, 1 at 2.21 and 2 at 2.27 Å) and 2 Cl at 3.30 Å [1 more Cl at 3.45 Å]. Cd has 4 O (3 at 2.27 and 1 at 2.47 Å) and 3 Cl (1 at 2.55 and 2 at 3.28 Å) [1 more Cl at 3.73 Å]. O1 has 3 Bi (1 at 2.21 and 2 at 2.27 Å) and 1 Cd at 2.47 Å. O2 has 1 Bi at 2.11 Å and 3 Cd at 2.27 Å. Cl has 3 Cd (1 at 2.55 and 2 at 3.28 Å) and 2 Bi at 3.30 Å. The shortest Cd–Cd distance is 3.35 Å, Bi–Cd 3.54 Å and Bi–Bi 3.62 Å.", "The strongest bonds, judged by their lengths, form layers, and the shortest contact between those is Cd–Cl at 3.28 Å. The longer bonds between the layers would make it count as three-dimensional if all were about 0.1 Å shorter, so calling it layered says little about how firmly the layers hold.", "Formation energy: −1.375 eV per atom, from rhombohedral Bi (space group R-3m), hcp Cd (space group P6_3/mmc), O₂ molecules and Cl₂ molecules.", "Magnetism: no moments survive from a start with parallel spins.", "Band gap (r²SCAN): 3.44 eV, indirect, from a point near k = (0.28, 0, 0.27) to the zone-boundary point k = (0, 0, 0.5). The least direct gap is 3.56 eV, at the zone-boundary point k = (0, 0, 0.5). Spin–orbit coupling, which is left out, may narrow this gap. In our tests on 266 insulators with bismuth, pooled over methods from PBE and r²SCAN to hybrids and G₀W₀, it took 0.45 eV off the gap in the median, and up to 1.7. Here k is in the reciprocal axes of the conventional cell."]}, "run_times": {"this_calculation": ["ABINIT, r²SCAN single point (10 atoms, 32 k-points, spin-polarised, light settings): 3.4 min on 16 vCPUs (AMD EPYC).", "The learned potential PET-OMat, finite-difference Hessian to precondition DFT's relaxation, 2 runs (10 atoms): 11 to 12 s each on 4 vCPUs (Intel Xeon).", "ABINIT, r²SCAN relaxation, 2 runs (10 atoms): 8.2 min (32 k-points, 4 steps) and 11 min (100 k-points, 3 steps) on 16 vCPUs (AMD EPYC).", "ABINIT, r²SCAN single point with band energies (10 atoms, 48 k-points, bands at 188 k-points): 7.2 min on 16 vCPUs (AMD EPYC).", "Together these used 7.9 vCPU-hours."]}}